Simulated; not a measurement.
{"material": "amorphous SiO₂/largely crystalline HfO₂ with an oxide layer of 50% Ca and 50% Sc", "family": "dipole layers between amorphous silica and largely crystalline hafnia", "design": {"dopant": "Sc", "codopant": "Ca", "share": 50}, "added_cations_1e14_per_cm2": {"Ca": 3.63, "Sc": 3.63}, "method": "Learned potentials made this structure. NEP89 quenched the two films, and PET-MAD relaxed them, and then, with every mass set to 25 u, melted the middle of the stack at 5000 K, held it at 3200 K for 4.5 ps, cooled it to 1400 K in 9 ps and then to 100 K, and relaxed it. r²SCAN at 500 eV (PAW, Γ point, dipole correction) then relaxed it for up to 12 steps, towards 0.12 eV/Å. Atoms tagged 0 stayed where the potentials put them, and those tagged 2 moved as one body. The undoped stacks' and crystalline oxides' values were calculated beforehand in the DFT code, with the same PAW files. A threshold shift is the vacuum step of a blank, which is the same stack with a layer of HfO₂, less this stack's.", "check_against_measurements": "This method missed its check: for six elements, differences between mean shifts were 0.32 V off, where 0.25 was allowed and predicting no change gives 0.44. That supports a large change's direction, and not its size. The other quantities are unchecked. No measured shift was compared for Ca. Measured with Sc alone, in other stacks: −0.05 V for a whole film of its oxide, with fixed charge taken out (Adachi et al., ECS Transactions 11(4), 157, 2007).", "limits": "There is no silicon channel, gate metal or fixed charge, and the layer was put at the interface by hand. The potentials have no explicit long-range electrostatics. PET-MAD's energies favour large dipoles more than r²SCAN's do, so it probably exaggerates differences between layers. The slab's free faces can set its gap. The melt's height is fixed by an assumed volume for each oxide, which the added thickness mostly repeats.", "note": "This is one small glass. Its step scatters from glass to glass by 0.6 to 1.2 V, depending on the layer, so only the mean of many is a prediction. A state's shares are as the DFT code divides it among the atoms, and another division would give other shares.", "zero_of_the_shifts": "The blank only adds HfO₂ to HfO₂, which should shift nothing, yet its vacuum step lies 0.26 ± 0.05 V from that of the stack with no layer, for an unknown cause. So the zero of these shifts is unsure by about that much, and those from the blank were mostly more negative than the measured ones.", "threshold_shift_of_all_cells_V": {"mean": -0.496, "standard_error": 0.076, "cells": 128, "mean_from_the_stack_with_no_layer": -0.231}, "r2SCAN": {"vacuum_step_hafnia_less_silica_eV": -2.118, "slab_gap_eV": 3.202, "highest_filled_state_shares": {"O": 0.94, "Si": 0.03, "Hf": 0.0, "Ca": 0.02, "Sc": 0.01}, "lowest_empty_state_shares": {"O": 0.39, "Si": 0.0, "Hf": 0.61, "Ca": 0.0, "Sc": 0.0}, "threshold_shift_V": 1.571, "largest_force_left_eV_per_angstrom": 0.097, "dopants": {"Ca": {"effective_coordination_number": 4.83, "oxygen_bond_angstrom": 2.335, "share_of_its_oxygens_on_Si": 0.71, "share_of_its_oxygens_on_Hf": 0.29}, "Sc": {"effective_coordination_number": 4.35, "oxygen_bond_angstrom": 2.022, "share_of_its_oxygens_on_Si": 0.67, "share_of_its_oxygens_on_Hf": 0.33}}, "Si_O_Si_bridges": 40, "oxygens_on_one_Si": 16, "O_O_bonds": 0}, "structure_from_the_learned_potentials": {"cell_angstrom": [10.5, 10.5, 29.0], "elements": "O O Si Si O O O O O Si O O O Si Si Si O O Si O Si O O Si O Si O Si O O O O O O O Si Si O Si O Si Si Si O O O Si Si O Si O O O O Si O O Si O O O O O O Si O O O O O Si O Hf O O O O Hf Hf Hf O O O O O Hf O Hf O Hf O O O O Hf Hf O O Hf O O O Hf Hf Hf O O O O Hf O O Hf O O Hf Hf O O O O O O O O Hf O Hf O O O O Hf O O O Hf Hf O Hf O O Hf O O Ca O Sc Sc O O Sc O O Ca O Sc Ca O O O Ca", "tags": "010111000101001111101011001110110110000000100001010000011011101101010011221212221111212121112222121211121222112221121122122111121112122122211212111111111111111111", "positions_angstrom": [[4.548, 9.423, 6.379], [9.886, 3.493, 9.418], [1.286, 8.733, 8.988], [0.736, 2.661, 9.768], [3.243, 1.559, 14.19], [3.383, 0.85, 10.742], [8.358, 1.677, 8.549], [8.595, 7.397, 7.842], [8.01, 4.345, 7.654], [4.166, 6.708, 10.355], [7.079, 8.586, 5.889], [0.742, 1.651, 11.056], [4.397, 6.359, 8.766], [4.321, 5.8, 7.269], [0.543, 6.281, 14.156], [3.026, 0.149, 14.954], [8.838, 8.465, 10.292], [6.374, 4.994, 13.236], [9.715, 5.314, 11.659], [0.946, 1.65, 8.531], [9.322, 7.271, 9.332], [2.76, 8.645, 8.3], [5.844, 1.204, 9.746], [2.244, 4.414, 11.249], [8.089, 6.135, 5.663], [7.242, 4.876, 6.31], [10.255, 6.484, 12.706], [4.374, 1.962, 9.88], [3.903, 9.506, 14.216], [6.336, 0.711, 5.407], [3.695, 8.158, 10.864], [2.859, 5.845, 10.87], [6.229, 2.314, 7.446], [5.26, 7.33, 13.467], [0.115, 2.134, 14.442], [0.662, 1.818, 6.92], [0.393, 9.435, 6.313], [3.767, 2.085, 8.381], [6.037, 2.273, 5.849], [2.039, 2.406, 6.344], [8.977, 3.139, 8.118], [6.831, 1.205, 8.447], [1.842, 0.448, 11.162], [0.237, 0.528, 6.014], [6.647, 10.227, 7.826], [4.456, 2.57, 5.708], [3.451, 2.866, 6.964], [8.257, 8.712, 11.851], [1.895, 8.942, 5.872], [7.606, 3.897, 13.521], [9.952, 2.892, 6.835], [6.951, 3.549, 5.337], [3.434, 4.455, 7.246], [9.718, 8.455, 5.72], [8.378, 7.651, 6.255], [4.572, 3.241, 10.761], [2.103, 3.512, 9.891], [3.227, 8.516, 6.726], [7.709, 7.204, 12.375], [8.702, 4.3, 12.364], [1.669, 10.328, 12.616], [3.613, 6.975, 6.399], [2.781, 3.891, 12.673], [5.566, 6.29, 11.076], [6.135, 9.835, 6.329], [9.151, 5.927, 10.248], [0.512, 7.299, 9.165], [0.619, 4.543, 11.472], [0.296, 9.447, 7.926], [5.799, 5.492, 6.703], [6.261, 6.481, 12.541], [1.335, 9.65, 10.28], [1.536, 0.182, 22.133], [5.371, 8.937, 21.654], [9.031, 5.408, 17.926], [0.167, 0.186, 23.606], [1.292, 7.186, 19.957], [9.373, 1.932, 23.233], [1.535, 7.182, 22.132], [9.373, 8.931, 23.236], [6.719, 8.75, 17.901], [6.604, 2.056, 17.964], [3.628, 2.29, 18.744], [9.567, 9.252, 12.677], [5.416, 7.185, 23.612], [7.95, 7.137, 18.327], [8.228, 0.182, 23.661], [5.279, 5.609, 19.545], [2.648, 1.932, 21.849], [10.368, 5.414, 19.538], [9.192, 2.557, 17.49], [9.405, 8.496, 17.732], [0.168, 7.185, 23.606], [8.227, 3.683, 23.66], [4.12, 8.931, 23.237], [6.784, 7.183, 22.138], [6.551, 5.513, 18.018], [0.12, 5.438, 21.649], [2.566, 0.426, 18.292], [7.896, 1.933, 21.85], [1.446, 9.041, 17.993], [9.361, 0.199, 19.259], [7.743, 3.752, 18.306], [1.535, 3.683, 22.132], [5.573, 8.978, 19.51], [8.227, 7.182, 23.663], [5.416, 0.184, 23.61], [7.896, 5.434, 21.849], [3.402, 0.268, 16.532], [5.404, 1.758, 19.498], [7.898, 8.932, 21.85], [5.416, 3.684, 23.612], [4.12, 5.432, 23.238], [4.192, 7.453, 19.356], [6.249, 3.715, 19.941], [4.121, 1.931, 23.239], [0.203, 8.873, 16.206], [6.644, 7.168, 20.018], [0.121, 8.937, 21.649], [5.37, 5.437, 21.655], [4.215, 10.42, 19.297], [0.167, 3.684, 23.604], [2.975, 3.683, 23.66], [2.015, 6.905, 13.797], [1.165, 1.873, 17.975], [10.298, 1.96, 19.472], [3.648, 5.126, 18.554], [6.785, 0.182, 22.138], [6.616, 0.182, 20.05], [8.205, 4.148, 15.02], [1.18, 3.701, 19.927], [2.976, 0.182, 23.661], [2.563, 6.954, 18.26], [0.12, 1.937, 21.647], [2.649, 8.933, 21.846], [1.31, 0.189, 20.022], [9.372, 5.432, 23.234], [6.784, 3.683, 22.138], [5.369, 1.938, 21.654], [2.31, 3.67, 18.004], [1.464, 10.041, 15.09], [2.975, 7.182, 23.659], [10.463, 8.983, 19.529], [2.648, 5.433, 21.848], [9.068, 3.649, 19.835], [1.444, 8.019, 11.916], [9.262, 7.2, 19.849], [3.704, 7.585, 14.632], [1.901, 3.1, 14.286], [1.17, 5.462, 17.964], [3.074, 7.402, 16.47], [9.835, 3.46, 15.702], [0.55, 4.759, 14.639], [6.964, 2.464, 13.399], [8.04, 0.248, 17.352], [2.436, 3.561, 16.114], [10.38, 0.22, 13.785], [4.896, 2.98, 12.891], [10.35, 7.22, 15.266], [9.406, 10.163, 15.553], [7.021, 9.682, 11.857], [4.928, 9.59, 12.072]]}, "structure_after_r2SCAN": {"cell_angstrom": [10.5, 10.5, 29.0], "elements": "O O Si Si O O O O O Si O O O Si Si Si O O Si O Si O O Si O Si O Si O O O O O O O Si Si O Si O Si Si Si O O O Si Si O Si O O O O Si O O Si O O O O O O Si O O O O O Si O Hf O O O O Hf Hf Hf O O O O O Hf O Hf O Hf O O O O Hf Hf O O Hf O O O Hf Hf Hf O O O O Hf O O Hf O O Hf Hf O O O O O O O O Hf O Hf O O O O Hf O O O Hf Hf O Hf O O Hf O O Ca O Sc Sc O O Sc O O Ca O Sc Ca O O O Ca", "tags": "010111000101001111101011001110110110000000100001010000011011101101010011221212221111212121112222121211121222112221121122122111121112122122211212111111111111111111", "positions_angstrom": [[4.548, 9.423, 6.379], [9.886, 3.495, 9.426], [1.286, 8.733, 8.988], [0.737, 2.666, 9.763], [3.319, 1.735, 14.152], [3.407, 0.892, 10.729], [8.358, 1.677, 8.549], [8.595, 7.397, 7.842], [8.01, 4.345, 7.654], [4.25, 6.735, 10.344], [7.079, 8.586, 5.889], [0.771, 1.659, 11.059], [4.397, 6.359, 8.766], [4.321, 5.8, 7.269], [0.655, 6.476, 14.21], [3.173, 0.343, 14.952], [8.912, 8.557, 10.271], [6.444, 5.197, 13.33], [9.774, 5.486, 11.733], [0.946, 1.65, 8.531], [9.329, 7.317, 9.338], [2.76, 8.645, 8.3], [5.852, 1.229, 9.75], [2.246, 4.499, 11.23], [8.089, 6.135, 5.663], [7.242, 4.876, 6.31], [10.393, 6.672, 12.737], [4.391, 1.994, 9.866], [4.076, 9.708, 14.242], [6.336, 0.711, 5.407], [3.826, 8.206, 10.834], [2.897, 5.933, 10.874], [6.229, 2.314, 7.446], [5.321, 7.533, 13.385], [0.272, 2.285, 14.455], [0.662, 1.818, 6.92], [0.393, 9.435, 6.313], [3.767, 2.085, 8.381], [6.037, 2.273, 5.849], [2.039, 2.406, 6.344], [8.977, 3.139, 8.118], [6.831, 1.205, 8.447], [1.88, 0.46, 11.149], [0.237, 0.528, 6.014], [6.647, 10.227, 7.826], [4.456, 2.57, 5.708], [3.451, 2.866, 6.964], [8.305, 8.875, 11.806], [1.895, 8.942, 5.872], [7.655, 4.085, 13.626], [9.952, 2.892, 6.835], [6.951, 3.549, 5.337], [3.434, 4.455, 7.246], [9.718, 8.455, 5.72], [8.378, 7.651, 6.255], [4.587, 3.297, 10.716], [2.075, 3.565, 9.902], [3.227, 8.516, 6.726], [7.782, 7.358, 12.363], [8.8, 4.51, 12.533], [1.779, 10.333, 12.606], [3.613, 6.975, 6.399], [2.834, 4.013, 12.647], [5.64, 6.302, 11.081], [6.135, 9.835, 6.329], [9.151, 6.009, 10.312], [0.512, 7.299, 9.165], [0.645, 4.675, 11.499], [0.296, 9.447, 7.926], [5.799, 5.492, 6.703], [6.338, 6.631, 12.529], [1.375, 9.648, 10.284], [1.765, 0.451, 22.171], [5.6, 9.206, 21.692], [9.252, 5.675, 17.983], [0.396, 0.455, 23.644], [1.525, 7.46, 20.006], [9.602, 2.201, 23.271], [1.764, 7.452, 22.17], [9.602, 9.2, 23.274], [6.932, 9.003, 17.955], [6.818, 2.314, 18.002], [3.85, 2.543, 18.756], [9.544, 9.485, 12.681], [5.645, 7.454, 23.65], [8.176, 7.398, 18.382], [8.457, 0.451, 23.699], [5.505, 5.872, 19.581], [2.877, 2.201, 21.887], [10.599, 5.676, 19.573], [9.41, 2.795, 17.547], [9.608, 8.783, 17.799], [0.397, 7.454, 23.644], [8.456, 3.952, 23.698], [4.349, 9.2, 23.275], [7.013, 7.452, 22.176], [6.759, 5.782, 18.055], [0.349, 5.707, 21.686], [2.785, 0.688, 18.297], [8.125, 2.202, 21.887], [1.661, 9.288, 18.006], [9.596, 0.471, 19.324], [7.955, 4.015, 18.331], [1.764, 3.952, 22.17], [5.79, 9.24, 19.552], [8.456, 7.451, 23.7], [5.645, 0.453, 23.648], [8.126, 5.702, 21.886], [3.564, 0.532, 16.521], [5.622, 2.021, 19.527], [8.127, 9.201, 21.888], [5.645, 3.953, 23.65], [4.349, 5.701, 23.276], [4.423, 7.705, 19.42], [6.487, 3.98, 19.974], [4.35, 2.2, 23.276], [0.37, 9.098, 16.234], [6.88, 7.43, 20.062], [0.35, 9.206, 21.687], [5.599, 5.706, 21.692], [4.458, 10.68, 19.258], [0.396, 3.953, 23.642], [3.204, 3.952, 23.698], [2.149, 7.066, 13.889], [1.386, 2.147, 17.998], [10.524, 2.236, 19.496], [3.87, 5.382, 18.612], [7.014, 0.45, 22.176], [6.831, 0.444, 20.093], [8.242, 4.266, 15.149], [1.41, 3.964, 19.962], [3.205, 0.451, 23.698], [2.8, 7.212, 18.314], [0.349, 2.206, 21.685], [2.878, 9.202, 21.884], [1.552, 0.441, 20.05], [9.601, 5.701, 23.272], [7.013, 3.952, 22.176], [5.598, 2.207, 21.692], [2.541, 3.933, 18.008], [1.634, 10.201, 15.102], [3.204, 7.451, 23.697], [10.704, 9.252, 19.566], [2.877, 5.702, 21.885], [9.287, 3.914, 19.869], [1.737, 7.979, 11.867], [9.493, 7.464, 19.898], [3.86, 7.793, 14.667], [2.026, 3.303, 14.316], [1.397, 5.734, 18.002], [3.397, 7.638, 16.55], [9.946, 3.593, 15.693], [0.637, 4.948, 14.695], [7.017, 2.665, 13.411], [8.239, 0.462, 17.404], [2.669, 3.82, 16.119], [10.518, 0.35, 13.748], [4.968, 3.122, 12.848], [10.475, 7.441, 15.308], [9.586, 10.375, 15.576], [7.04, 9.802, 11.719], [4.976, 9.728, 12.027]]}, "run_times": ["melt and quench of 2 cells with the learned potential PET-MAD, 64 runs (162 atoms): 2,606 to 8,072 s each on 4 vCPUs (AMD EPYC, Intel Xeon).", "r²SCAN relaxation, 128 runs (162 atoms): 84 to 991 s each on 16 vCPUs (AMD EPYC, Intel Xeon).", "HSE06 single point, 4 runs (162 atoms): 425 to 813 s each on 16 vCPUs (AMD EPYC, Intel Xeon)."]}